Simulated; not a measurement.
{"formula": "GaSeCl", "space_group": "Pnnm", "property": "relaxed structure and formation energy", "method": {"name": "r²SCAN+rVV10", "program": "dft", "known_error": "On layered crystals in our tests, it missed measured formation enthalpies by 0.08 eV per atom and volumes by 1.9% on average. Its competing phases and elements may have used any of our builds. Put on one zero, their energies agreed within 0.13 meV per atom in nine of ten, but about one magnetic run in fifty ended in another state."}, "notes": ["A learned potential took the relaxation's first steps, and DFT finished it. No distortion of lower symmetry was looked for, except any that an order of spins or orbitals brings, so the crystal may be unstable against one.", "The hull is built from a list of measured and predicted phases of these elements, in the same method. Most of those were relaxed by a learned potential and then loosely by DFT, which in a few left the potential's cell as it was.", "The formation energy is relative to α-Ga, trigonal Se and Cl₂ molecules.", "Our list of phases has no other structure of this formula, so none was compared.", "The gap in r²SCAN+rVV10 is typically 20 to 30% too narrow, by our tests."], "values": {"formation_energy_eV_per_atom": -1.037, "energy_above_hull_meV_per_atom": 0, "cohesive_energy_eV_per_atom": 3.39, "band_gap_eV": 3.11, "gap_is_direct": true, "least_direct_gap_eV": 3.11, "density_g_per_cm3": 4.07, "volume_Å3_per_atom": 25.02, "magnetic_order": "none", "dimensions_of_bonding": 2, "is_polar": false, "nearest_neighbours_Å": {"Ga–Cl": 2.16, "Ga–Se": 2.43}, "neighbours": {"Ga": "1 Cl at 2.16 Å and 3 Se (1 at 2.43 and 2 at 2.44 Å) [GaClSe₃ tetrahedron, angles 102 to 116°]", "Se": "3 Ga (1 at 2.43 and 2 at 2.44 Å)", "Cl": "1 Ga at 2.16 Å"}, "shortest_distances_of_other_pairs_Å": {"Ga–Ga": 3.78}, "lowest_mixture_of_other_formulas": [{"formula": "Ga2Se3", "space_group": "Cc", "share_of_atoms": 0.556, "formation_energy_eV_per_atom": -0.694, "structure_is_from": "the Materials Project"}, {"formula": "GaCl3", "space_group": "P2_1/c", "share_of_atoms": 0.444, "formation_energy_eV_per_atom": -1.366, "structure_is_by_analogy": true}], "energy_above_that_mixture_meV_per_atom": -44}, "measured": ["Measured on GaSeCl (phase not stated): density 3.54 g/cm³."], "structure": {"cell": {"a": 5.571, "b": 14.268, "c": 3.777}, "sites": [["Ga", "4g", 0.0225, 0.1884, 0], ["Se", "4g", 0.2519, 0.3334, 0], ["Cl", "4g", 0.266, 0.0709, 0]], "relaxed_in": "r²SCAN+rVV10", "before_relaxation": {"source": "a calculated one from the Materials Project", "space_group": "Pnnm", "cell": {"a": 5.58, "b": 15.065, "c": 3.806}, "sites": [["Ga", "4g", 0.0322, 0.1897, 0], ["Se", "4g", 0.2609, 0.3274, 0], ["Cl", "4g", 0.2665, 0.0761, 0]]}}, "notes_on_the_results": {"notes": ["Through its 3 Se and 1 Cl, Ga shares corners with 6 Ga (Ga–Se–Ga 102 to 103°).", "The strongest bonds, judged by their lengths, form layers, and the shortest contact between those is Cl–Cl at 3.30 Å.", "The GaCl₃ in the mixture lies 5 meV per atom below a measured form, which is in space group C2/m (COD 8103997).", "No moments survive from a start with parallel spins.", "The band gap is direct, at Γ."]}, "run_times": {"relaxation_and_ground_state": ["r²SCAN+rVV10 single point (12 atoms, 30 k-points, spin-polarised): 9 s on 4 vCPUs (Intel Xeon 6975P-C).", "r²SCAN+rVV10 relaxation, 2 runs (12 atoms): 14 s (30 k-points, 7 steps) and 30 s (140 k-points, 2 steps) on 4 vCPUs (Intel Xeon).", "r²SCAN+rVV10 single point with band energies, 3 runs (12 atoms, 32 k-points): from 12 s (bands at 5 k-points) to 29 s (bands at 74 k-points) on 4 vCPUs (Intel Xeon 6975P-C), summing to 53 s.", "Together these used 7.1 vCPU-minutes."]}}